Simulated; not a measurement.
{"step": "Al(CH3)3* → Al(CH3)2* + CH3*", "covered_by": "I*, 10 in the cell, or 6.8 a nm²", "face": "θ-CuAl₂(001)", "about": "Part of a network of reactions for the thermal atomic layer deposition of CuAl2 on itself. The slab was cut from the crystal at rev-vdW-DF2's lattice (a = 6.044, c = 4.870 Å), and is 7.1 Å thick, with its lowest 55% of atoms held and Al outermost. In rev-vdW-DF2 it had the lowest surface energy of 29 endings of 9 low-index faces that aren't polar, each in its smallest cell, at chemical potentials midway between those of the film's equilibria with its two neighbouring solids. In rev-vdW-DF2's tests of this slab with Cl, CO and an adatom, a finer k-mesh than the energies' moved an energy of adsorption by up to 0.07 eV (5.8%), a wider cell (where the site was the same) by 0.02 eV (1.8%), and more held layers by 0.10 eV (8.0%), where the percentages are of those energies' mean size. The film is taken to be this form of the crystal, though it may grow in another, or be amorphous.", "method": "Plane-wave PAW DFT in our DFT code. rev-vdW-DF2 made the structures and vibrations, from starts that learned potentials proposed, and r²SCAN+rVV10, optB88-vdW and RPBE are single points on those structures. optB88-vdW is close kin to rev-vdW-DF2, so their agreement shows little. RPBE has no dispersion, so it binds large fragments too weakly, to the slab and to each other. A star marks what is adsorbed. Energies are electronic, with no zero-point energy unless they say so. PET-MAD ran with D3 dispersion. The slab is Al64Cu24, with its lowest 48 atoms held, in a cell of 1.46 nm² by 27.5 Å, with a dipole correction. Its k-mesh is 3×3 for structures and 3×3 for energies, which are extrapolated from a Gaussian smearing of 0.2 eV. Each energy had a search for lower electronic states. rev-vdW-DF2's also tested for a magnet, and the other methods have spin only where it found one. In a bond or a structure the slab's atoms are marked (s) and the layer's (l), and z is from the slab's highest atom under the layer alone. Atoms count as bonded within 1.22 times the sum of their covalent radii plus 0.1 Å, and hollows of different stacking aren't told apart. Wavenumbers are with the slab held still, so by the reduced mass the stretch of a bond to one of its atoms is too low, by up to about half where that atom is much the lighter. The layer is held still too, so the stretch of a heavy atom's bond to one of its light atoms can be several times too low. The layer's copies are spectators, and whatever the equation names is added to them. Every structure has that same count, which stay whole on the slab but are arranged anew, and its energy is taken against the layer alone, as its own search arranged it, which needn't be the lowest way. What is added can squeeze the spectators into the rest of a small cell, which can cost more than on a wide face at this coverage. Only a metal atom that is added, bare or in a complex, may bond to spectators, and not if one of its ligands is their like. Any other bond to one counts as another species, and so as another step. Whether such a layer would form, or last at a process's temperature, isn't tested here. Each reactant and product is at its lowest found, in a cell of its own with the whole layer. But Al(CH3)3* was sought by landing the free molecule, so a lower form may lie behind a barrier. A path may pass through such a form, and the values still count from the given one.", "the_layer_alone_in_rev-vdW-DF2": {"copies_by_their_bonds": {"I to 1 Al": 5, "I to 2 Al": 3, "I to 3 Al": 2}}, "search": "The learned potential PET-MAD began 18 scans and 40 guesses with the bonds half made, tried tops in 80 further arrangements of the spectators, and refined the lowest. DFT tried 2 of its lowest paths, and a lower one may exist. Moves between sites, of the spectators too, are taken to be faster than the step.", "known_errors": ["Against 15 barriers of small molecules on Ru, Rh, Ir and NiAl, derived from measurements (three are those of functionals that match molecular beams, one of them RPBE), the mean absolute error was 0.41 eV (46% of the mean size) in rev-vdW-DF2, 0.50 (55%) in r²SCAN+rVV10, 0.35 (39%) in optB88-vdW and 0.16 (18%) in RPBE. On average rev-vdW-DF2 put the 7 from the gas 0.56 eV (77%) too low, the 5 splittings on the surface 0.29 eV (31%) too low and the 3 recombinations 0.28 eV (22%) too high. In rev-vdW-DF2, 29 differences between them of over 0.2 eV (0.87 on average) were 58% off, and 86% had the right sign. So rev-vdW-DF2 missed our pass mark (0.2 eV and 25%, with differences under 50% off and 85% right in sign). RPBE met it. Trends between faces are barely tested. No measured case had a halogen, a precursor or a large ligand, or was on Mo or a silicide.", "In all 26 whole reactions that were checked against tabulated enthalpies (of metal halides, carbonyls and RuO₄), all four methods put the way from the gaseous precursor to the film too far uphill, by a mean 1.6 to 1.9 eV a molecule (47% to 57% of the mean size). Their spread doesn't show this error, and how it's shared among the steps is unknown.", "That check is of clean faces. Among spectators only two values were checked, water's binding among O on Ru and CO's barrier to burning among O on Rh (with 0.44 of a layer, against the measured 0.5), and the mean absolute error was 0.18 eV (20% of the mean size) in rev-vdW-DF2, 0.33 (37%) in r²SCAN+rVV10, 0.18 (21%) in optB88-vdW and 0.27 (30%) in RPBE. These are too few for a pass.", "A lower arrangement may exist. A fragment that is no step's reactant has seldom had such a start.", "Of 161 random states and tops on covered faces, a search twice as long from another seed found one lower by over 0.1 eV for 29 (18%), by 1.12 eV at most, and only a higher one for 25. It found one for 1 of the 2 that had none.", "In 14 random cases with no spin in the narrower cells, VASP's r²SCAN+rVV10 gave the saddles' heights over their two ends within 0.008 eV of this program's on average (1.0% of their mean size), and 0.04 eV at worst."], "outcome": "On the lowest proposed path DFT couldn't converge this step's saddle, so the barrier is only an estimate, which may be too high or too low. The top is no stationary point: DFT relaxed it with its reacting coordinates held where PET-MAD's path was highest, and with springs on any other bond within the adsorbate that was about to part. Its distances from the slab were held too, as a first relaxation slid away from that point or was otherwise unsound. ", "top_above_the_reactants_eV": {"clean": {"rev-vdW-DF2": 0.16, "r²SCAN+rVV10": 0.1, "optB88-vdW": 0.23, "RPBE": 0.29}}, "top_above_the_free_molecule_eV": {"clean": {"rev-vdW-DF2": -0.82, "r²SCAN+rVV10": -1.03, "optB88-vdW": -0.8, "RPBE": 0.08}}, "top_above_the_products_eV": {"clean": {"rev-vdW-DF2": 0.23, "r²SCAN+rVV10": 0.16, "optB88-vdW": 0.25, "RPBE": 0.38}}, "reaction_energy_eV": {"covered": {"rev-vdW-DF2": -0.03, "r²SCAN+rVV10": -0.26, "optB88-vdW": -0.09, "RPBE": 0.46, "range": "0.72 eV, 343% of their mean size (0.23 eV without RPBE)", "signs": "differ, but only by RPBE's"}, "clean": {"rev-vdW-DF2": -0.06, "r²SCAN+rVV10": -0.05, "optB88-vdW": -0.02, "RPBE": -0.09}}, "in_rev-vdW-DF2": {"apart": {"Al(CH3)3*": "it lies clear of the slab; Al to a spectator's I", "Al(CH3)2*": "it lies clear of the slab; Al to a spectator's I (×2)", "CH3*": "C to 1 Al"}, "at_the_top": {"bonds_to_the_slab_Å": {"C6–Al(s)": [1.96]}, "own_bonds_Å": {"Al1–C2": 1.95, "Al1–C10": 1.94}, "bader_charge_e": -0.01, "bader_charges_e": {"Al1": 2.16, "C2": -0.75, "C6": -0.72, "C10": -0.76}, "work_function_eV": {"the_layer_alone": 4.96, "with_it": 4.53}, "to_the_nearest_spectators_Å": ["Al1–I(l) 2.59", "H8–I(l) 2.74", "H7–I(l) 2.95"], "structure_Å": "Al1 0.00 0.00 4.53; C2 0.03 -1.87 5.07; H3 -0.78 -2.47 4.62; H4 0.99 -2.32 4.77; H5 -0.04 -1.95 6.16; C6 0.43 -1.91 1.78; H7 -0.62 -1.84 2.11; H8 0.86 -2.80 2.23; H9 0.98 -1.03 2.16; C10 1.07 1.44 5.28; H11 2.12 1.13 5.36; H12 0.71 1.64 6.30; H13 1.02 2.38 4.71; Al(s) 0.46 -1.79 -0.17; I(l) -1.94 0.68 2.95; I(l) 2.48 -4.97 1.81; I(l) -1.88 -4.51 2.20"}}, "notes": ["Al(CH3)3* is bound differently on the clean face (Al to 2 Al; C to 1 Al), so the two faces' values are of unlike states.", "Al(CH3)2* is bound differently on the clean face (Al to 4 Al and 1 Cu; C to 1 Al), so the two faces' values are of unlike states.", "The two faces' tops are bound in unlike ways, so their difference includes a change of path.", "In RPBE the reactant lies above the free molecule at this structure, so barriers and rates from that state mean little there."], "doubts": ["The barrier to getting through the layer from the gas has no estimate here, and may be what limits this step."], "notes_on_the_results": {"doubts": ["Al(CH3)3*, with the layer, moves an atom of the slab by about 0.76 Å, so it doesn't simply lie on the face as that was cut.", "CH3*, with the layer, moves an atom of the slab by about 1.6 Å, so it doesn't simply lie on the face as that was cut.", "The top, with the layer, moves an atom of the slab by about 1.06 Å, so it doesn't simply lie on the face as that was cut.", "Another path has a saddle in rev-vdW-DF2, at +0.71 eV from this top."]}, "run_times": ["a search for a fragment's layers with the learned potential PET-MAD (104 atoms): 2,103 s on 16 vCPUs (AMD EPYC).", "anneals by molecular dynamics, and relaxations with a learned potential, and not DFT (98 atoms): 121 s on one shared H100.", "relaxations with a learned potential, and not DFT (98 atoms): 1 s on one shared H100.", "rev-vdW-DF2 relaxation of a slab in our DFT code, 5 runs (98 atoms): 147 to 297 s each on 16 vCPUs (AMD EPYC).", "rev-vdW-DF2 single point on a slab in our DFT code, with a search for lower electronic states, 4 runs (98 to 111 atoms): 47 to 480 s each on 16 vCPUs (AMD EPYC).", "a search for a fragment's poses with the learned potential PET-MAD (101 atoms): 683 s on 16 vCPUs (AMD EPYC).", "a search for a step's saddles with the learned potential PET-MAD, 2 runs (101 to 111 atoms): 573 to 2,641 s each on 16 vCPUs (AMD EPYC).", "a search for a fragment's poses among spectators with the learned potential PET-MAD (111 atoms): 1,477 s on 16 vCPUs (Intel Xeon).", "rev-vdW-DF2 search for a saddle and its ends in our DFT code, with the learned potential PET-MAD choosing the steps, 2 runs (111 atoms): 1,058 to 17,478 s each on 16 vCPUs (AMD EPYC, Intel Xeon).", "r²SCAN+rVV10 single point on a slab in our DFT code, with a search for lower electronic states, 2 runs (98 to 111 atoms): 124 to 188 s each on 16 vCPUs (AMD EPYC).", "optB88-vdW single point on a slab in our DFT code, with a search for lower electronic states, 2 runs (98 to 111 atoms): 54 s each on 16 vCPUs (AMD EPYC).", "RPBE single point on a slab in our DFT code, with a search for lower electronic states, 2 runs (98 to 111 atoms): 41 to 51 s each on 16 vCPUs (AMD EPYC, Intel Xeon).", "rev-vdW-DF2 relaxation of a held top in our DFT code, with the learned potential PET-MAD choosing the steps (111 atoms): 640 s on 16 vCPUs (Intel Xeon).", "rev-vdW-DF2 force constants of an adsorbate by finite differences in our DFT code, 3 runs (111 atoms): 788 to 1,531 s each on 16 vCPUs (AMD EPYC, Intel Xeon)."]}